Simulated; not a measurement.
{"formula": "C11H13N5", "space_group": "C2/c", "property": "orbital make-up of the electronic states", "method": {"name": "r²SCAN+rVV10, with Löwdin's projections of the states", "program": "our DFT code", "known_error": "In our tests on 61 crystals, our DFT code and VASP agreed within 0.05 eV on a centre and 1 point on a share nine times in ten, but another choice of orbitals often changes a share by 10 to 60% of itself, and typically moves a centre by 0.1 eV, or by 0.3 for an early metal's d and 0.7 for a metal's p."}, "notes": ["Our DFT code projects the states on free atoms' orbitals, made orthogonal by Löwdin's method, and our own script averages over energy, so counts and shares are approximate.", "A shell's centre is the mean energy of the middle 80% of its filled states, over all its element's atoms, and its marks are the means around their 10% and 90% points. Its count includes its share of the bonds, so a formally empty shell has one too.", "Energies are from the valence-band top, and states are counted down to −12 eV. A shell may have gaps between its marks, so its centre is a mean and needn't be a level. Weight in a distant band can pull a mark far out, and the centre too.", "The shares of the highest filled and the lowest empty state are means over any states that are degenerate with them. Those within 0.3 eV can differ, since a flatter band nearby can outweigh that state.", "The rest of the states lies in shells that aren't named, such as most elements' outer s, or in no orbital, as between the atoms.", "The remaining notes are on the crystal's structure and ground state.", "In a crystal of molecules, the gap in r²SCAN+rVV10 was typically 35 to 45% narrower than by G₀W₀ in our tests."], "caution": "Some of these results are doubtful; see the notes after them.", "structure": {"cell": {"a": 7.434, "b": 6.608, "c": 19.002, "beta": 98.48}, "sites": [["C", "4e", 0, 0.0375, 0.25], ["C", "8f", 0.0728, 0.2807, 0.7011], ["C", "8f", 0.0826, 0.07, 0.701], ["C", "8f", 0.1424, 0.3952, 0.6442], ["C", "8f", 0.1632, 0.3468, 0.0664], ["C", "8f", 0.2096, 0.0249, 0.4451], ["H", "4e", 0, 0.2016, 0.25], ["H", "8f", 0.0275, 0.354, 0.3601], ["H", "8f", 0.0494, 0.331, 0.0229], ["H", "8f", 0.0666, 0.02, 0.9317], ["H", "8f", 0.1514, -0.0058, 0.6622], ["H", "8f", 0.2348, 0.2019, 0.0726], ["H", "8f", 0.2278, 0.0803, 0.4999], ["N", "4e", 0, 0.6136, 0.25], ["N", "8f", 0.098, 0.4061, 0.1324], ["N", "8f", 0.2492, 0.3149, 0.6038]], "relaxed_in": "r²SCAN+rVV10", "starting_structure": "a measured one from the Crystallography Open Database"}, "values": {"filled_shells": {"C 2p": {"electrons_per_atom": 2.7, "centre_eV": -5.71, "lower_mark_eV": -10.2, "upper_mark_eV": -2.2}, "H 1s": {"electrons_per_atom": 0.7, "centre_eV": -6.33, "lower_mark_eV": -10.8, "upper_mark_eV": -2.7}, "N 2p": {"electrons_per_atom": 3.7, "centre_eV": -4.26, "lower_mark_eV": -9.7, "upper_mark_eV": -0.5}}, "shares_within_0.3_eV_of_the_valence_band_top_percent": {"N 2p": 74, "H 1s": 12, "C 2p": 11, "the rest": 3}, "shares_within_0.3_eV_of_the_conduction_band_bottom_percent": {"C 2p": 63, "N 2p": 30, "H 1s": 2, "the rest": 4}, "shares_of_the_highest_filled_state_percent": {"N 2p": 75, "C 2p": 12, "H 1s": 11, "the rest": 2}, "shares_of_the_lowest_empty_state_percent": {"C 2p": 76, "N 2p": 17, "H 1s": 3, "the rest": 5}}, "ground_state": {"method": "r²SCAN+rVV10", "program": "our DFT code", "energy_above_hull_meV_per_atom": 185, "magnetic_order": "none"}, "notes_on_the_results": {"notes": ["What a shell has below the lowest energy that is counted, as in the 2s bands of N, O and F, is left out, so its count can be short. That limit may run through a band here, so the marks and centres of C 2p and H 1s may depend on it.", "The remaining notes are on the crystal's structure and ground state.", "Its volume ends 5% smaller than in the measured structure from which it began. The calculation leaves out thermal and zero-point expansion."]}, "run_times": {"this_property": ["Our DFT code, r²SCAN+rVV10 single point with density of states (58 atoms, 75 k-points, 363-point k-mesh for the density of states): 59 s on 16 vCPUs (Intel Xeon)."]}}